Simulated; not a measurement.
{"material": "amorphous Ta₈₇La₇Hf₆ oxide", "nominal_atomic_percent": {"Hf": 1.76, "La": 2.06, "O": 70.59, "Ta": 25.59}, "how_its_cells_were_made": "The learned potential PET-MAD-S 1.6 cooled 6 melts of about 102 atoms (starting temperature 4100 to 4500 K) at 90 to 99 K/ps, with its pressure corrected to DFT's, to 45% of their starting temperature, and then to 300 K in a few ps. VASP, in r²SCAN+rVV10 without spin, then relaxed each glass's atoms and volume at 0 K. Springs kept the hot anions from pairing. So fast a quench leaves more disorder than a real glass has, and the composition may really crystallise or unmix.", "cell": "Number 5 of 6. One cell's values scatter about the glass's.", "atoms_in_the_cell": {"Hf": 2, "La": 2, "O": 72, "Ta": 26}, "structure": {"method": "A learned potential's quench, last relaxed in r²SCAN+rVV10 by our DFT code.", "cubic_cell_side_angstrom": 11.263, "positions_angstrom": {"Hf": [[4.42, 6.77, 0.49], [5.22, 0.6, 4.08]], "La": [[10.83, 3.77, 3.08], [10.48, 4.66, 9.15]], "O": [[6.68, 1.15, 7.81], [5.34, 8.71, 7.19], [3.97, 3.83, 0.55], [8.95, 2.58, 8.84], [3.97, 5.95, 9.93], [6.86, 2.8, 0.22], [8.37, 5.24, 10.37], [10.76, 0.96, 9.75], [2.7, 2.63, 6.41], [7.16, 9.88, 9.27], [9.11, 11.11, 8.18], [2.36, 1.1, 8.87], [9.44, 7.7, 5.32], [6.29, 6.35, 8.64], [8.4, 4.65, 4.6], [3.14, 1.54, 0.17], [5.1, 1.68, 2.31], [1.38, 10.71, 11.22], [8.69, 4.55, 7.35], [2.25, 10.17, 6.1], [9.43, 1.91, 3.34], [6.76, 2.04, 4.37], [7.15, 10.9, 3.96], [9.33, 4.31, 1.43], [9.9, 9.62, 10.54], [3.66, 5.96, 2.28], [10.81, 9.04, 7.81], [5.67, 0.67, 10.88], [4.45, 3.77, 4.26], [6.43, 3.7, 6.31], [8.89, 1.86, 6.29], [4.68, 10.65, 8.9], [6.52, 8.44, 4.58], [4.79, 10.25, 3.03], [0.7, 10.76, 3.75], [6.3, 3.83, 9.02], [5.21, 11.19, 5.98], [0.1, 6.61, 10.21], [5.82, 5.82, 4.43], [8.41, 8.85, 2.92], [2.5, 7.48, 0.38], [4.5, 5.8, 6.81], [9.49, 10.68, 4.86], [7.39, 6.64, 6.31], [8.59, 7.58, 8.87], [0.48, 2.02, 0.99], [9.86, 10.89, 1.4], [0.18, 2.77, 7.96], [6.95, 9.96, 1.03], [0.98, 5.0, 1.15], [0.08, 0.45, 6.58], [3.19, 1.1, 4.34], [4.0, 9.9, 11.2], [2.25, 5.05, 4.87], [5.46, 7.78, 1.98], [2.09, 7.22, 7.57], [10.87, 5.24, 5.06], [6.28, 5.75, 0.32], [0.86, 7.8, 5.56], [2.15, 3.3, 2.64], [8.32, 7.77, 0.32], [10.65, 6.2, 7.31], [10.88, 7.97, 1.54], [2.1, 9.57, 8.84], [0.84, 2.27, 4.63], [3.99, 7.46, 4.86], [3.87, 3.45, 8.76], [7.68, 9.7, 6.68], [6.74, 4.2, 2.5], [5.74, 8.02, 10.64], [1.62, 4.75, 7.62], [1.49, 3.58, 10.15]], "Ta": [[1.37, 0.32, 5.1], [2.16, 2.91, 8.2], [9.34, 9.02, 1.24], [8.5, 1.04, 4.58], [2.64, 2.97, 4.48], [4.82, 5.1, 8.56], [2.86, 10.82, 9.91], [7.59, 4.38, 0.81], [5.84, 10.04, 10.7], [9.26, 9.37, 8.83], [9.16, 5.8, 6.03], [6.27, 9.19, 2.74], [7.34, 6.84, 10.12], [11.12, 0.43, 0.2], [3.9, 5.8, 4.06], [1.34, 8.85, 7.11], [7.37, 2.94, 7.81], [5.03, 2.15, 0.58], [8.38, 9.15, 5.01], [6.03, 10.6, 7.52], [5.62, 7.26, 6.1], [0.82, 6.78, 0.57], [2.14, 3.19, 0.6], [1.05, 6.01, 6.3], [10.17, 1.34, 7.82], [6.61, 4.04, 4.41]]}}, "density": {"method": "The volume that VASP's r²SCAN+rVV10 gave after the learned potential's quench.", "known_error": "It was 4% from the measured density (root mean square) in 45 oxide glasses and dense films.", "g_per_cm3": 7.54}, "thermal_conductivity": {"method": "Calculated by the harmonic theory of Allen and Feldman, in r²SCAN+rVV10 without spin, by our plane-wave PAW DFT code. That relaxed the cell's atoms again at its volume, to 0.003 eV/Å, and found its force constants by perturbation theory, at 500 eV and Γ. They were interpolated to 4×4×4 wavevectors, with the long-ranged forces of the Born charges. A mode's diffusivity sums its couplings to the others by the heat flux, and we gave that sum's delta function a Gaussian's standard deviation of 1 meV, which is four spacings of the lower half of the modes. The modes have Bose–Einstein statistics, and the structure is frozen at every temperature. Anharmonicity, the long free paths of sound waves, any electrons' heat and a film's interfaces are left out.", "known_error": "It usually reads low, and it failed its check on films. For about 55 bulk oxide glasses at room temperature, it gave a median 0.8 of the measured value, and 0.65 to 1.1 for eight in ten. About a quarter of those were measured as diffusivities, which we multiplied by our own heat capacities. For 19 oxide and nitride films the median was 0.8 too, but that range was 0.5 to 1.6, and it predicted the changes between one laboratory's films no better than assuming none. In–Zn and In–Ga–Zn oxides read 0.45 to 0.75, and no oxide of Hf or Zr could be checked. Other temperatures are nearly unchecked, and the cold values can be much lower still, as Si₃N₄'s was at 100 K.", "cautions": ["Some of these results are doubtful; see the notes after them."], "at_300_k_w_per_m_k": 0.649, "along_x_y_and_z_at_300_k_w_per_m_k": [0.611, 0.66, 0.676], "by_temperature_w_per_m_k": {"100 K": 0.348, "150 K": 0.46, "200 K": 0.542, "250 K": 0.603, "300 K": 0.649, "400 K": 0.71, "500 K": 0.746, "600 K": 0.768}, "notes_on_the_results": {"cautions": ["In this cell, some interpolated modes away from Γ are imaginary, and are left out."]}}, "dielectric_response": {"method": "Perturbation theory in r²SCAN+rVV10 by our DFT code, on a shifted 2×2×2 mesh, with the ions' part from the harmonic modes at Γ. One soft mode can dominate that part in a cell.", "known_error": "These weren't themselves checked against measurements. In 356 oxide cells both constants were a median 2% above those of a method in VASP, whose static constant erred by about 25% against measured oxides. That one was 1.6 to 1.8 times too high for five of nine films with much La or Zr, and only 0.4 to 0.6 of the four highest measured constants, those of Nb₂O₅, SrTa₂O₆, LaLuO₃ and a bismuth borate.", "electronic_dielectric_constant": 4.21, "static_dielectric_constant": 19.1, "mean_born_charges_e": {"Hf": 5.89, "La": 4.58, "O": -2.47, "Ta": 6.04}}, "run_times": ["r²SCAN+rVV10 relaxation, perturbation theory with a field and Allen–Feldman sums in our DFT code (102 atoms): 690 s on 16 vCPUs (AMD EPYC)."]}